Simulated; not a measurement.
{"formula": "Mg5Pd6Al", "space_group": "Immm", "property": "Bader charges", "method": {"name": "r²SCAN, with Bader's analysis of the density", "program": "our DFT code", "known_error": "In our tests on over 100 crystals, our DFT code's and VASP's mean charges of an element differed by 0.01 e in the median, and by about 0.3 e at most, in perchlorates, where our DFT code's match a calculation with all the electrons."}, "notes": ["Sites are numbered by element in the order of the structure's list, and are given only where an element's atoms differ by 0.05 e or more.", "A Bader charge is not an oxidation state: in a salt it's usually smaller, and in an alloy it also counts how the atoms share the space.", "Our own script averages the atoms' charges, and gives any maximum of the density on a bond between two like atoms of a non-metal or metalloid to those atoms.", "Electrons between the atoms, as in an electride, count as an atom's unless the density has a maximum there."], "values": {"mean_charges_e": {"Mg": 1.59, "Pd": -1.6, "Al": 1.64}, "charges_of_unlike_sites_e": {"Pd1": -1.52, "Pd2": -1.64}, "mean_basin_volumes_Å3": {"Mg": 5.5, "Pd": 25.0, "Al": 7.8}}, "structure": {"cell": {"a": 4.439, "b": 6.267, "c": 13.306}, "sites": [["Mg", "2a", 0, 0, 0], ["Mg", "4i", 0, 0, 0.3295], ["Mg", "4j", 0.5, 0, 0.1655], ["Pd", "4h", 0, 0.2367, 0.5], ["Pd", "8l", 0, 0.2572, 0.1616], ["Al", "2d", 0.5, 0, 0.5]], "relaxed_in": "r²SCAN", "starting_structure": "a calculated one from the Alexandria database"}, "ground_state": {"method": "r²SCAN", "program": "our DFT code", "energy_above_hull_meV_per_atom": 0, "magnetic_order": "none"}, "run_times": {"this_property": ["Our DFT code, r²SCAN single point with Bader charges (12 atoms, 480 k-points): 38 s on 4 vCPUs (AMD EPYC)."]}}